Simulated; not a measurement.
{"formula": "FeB4O7", "space_group": "P2_1/m", "property": "altermagnetism and spin splitting", "method": {"name": "r²SCAN+U (U = 2.5 eV on Fe)", "program": "dft", "known_error": "Its classing of a given order agreed with a second analysis for all 137 antiferromagnets in our tests, so it is as sure as the calculated order and structure."}, "notes": ["These values belong to the calculated collinear order, which may well not be the real one, and another order would have others.", "In the calculated order, spins are opposed in half of the Fe–Fe pairs at 3.95 Å and in half at 4.43 Å. The real crystal's pattern can be another.", "The remaining notes are on the crystal's structure and ground state.", "In our tests on oxides, the gap in r²SCAN with a U missed measured ones by 0.5 eV on average, and was about as often too wide as too narrow.", "r²SCAN+U can choose the wrong magnetic order, or give one to a crystal that really has none.", "With a U, an order of the d orbitals can distort a crystal far more than it really does."], "structure": {"cell": {"a": 6.322, "b": 5.188, "c": 6.362, "beta": 117.66}, "sites": [["Fe", "2e", 0.2276, 0.25, 0.2258], ["B", "2e", 0.6847, 0.25, 0.9213], ["B", "2e", 0.9188, 0.25, 0.6817], ["B", "4f", 0.296, 0.5002, 0.7056], ["O", "2e", 0.1922, 0.25, 0.756], ["O", "2e", 0.7569, 0.25, 0.1924], ["O", "2e", 0.913, 0.25, 0.9104], ["O", "4f", 0.1913, 0.5228, 0.452], ["O", "4f", 0.4488, 0.5233, 0.1874]], "relaxed_in": "r²SCAN+U (U = 2.5 eV on Fe)", "starting_structure": "a calculated one from the Materials Project"}, "values": {"is_altermagnet": false, "largest_spin_moment_within_a_sphere_μB": 3.45}, "ground_state": {"method": "r²SCAN+U", "program": "dft", "energy_above_hull_meV_per_atom": 7, "magnetic_order": "antiferromagnetic"}, "notes_on_the_results": {"notes": ["It isn't an altermagnet, since a translation takes one spin's atoms to the other's, which makes the two spins' bands the same at every k-point. None of the orders that were searched is one.", "The remaining notes are on the crystal's structure and ground state.", "The crystal's structure is within 0.1 Å of space group Cmcm.", "The crystal's relaxation began in space group Cmcm with 24 atoms in the primitive cell, and didn't keep that symmetry."]}}